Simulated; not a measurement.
{"formula": "Cs2WOF5", "space_group": "I4mm", "property": "band gap", "method": {"name": "HSE06, without phonons or spin–orbit coupling", "program": "dft", "known_error": "In our one test on a magnet of a 4d or 5d metal HSE06's gap was about 2 eV wider than the measured one, and in 44 magnetic insulators of 3d metals it missed by 0.7 eV on average."}, "notes": ["Excitations within a partly filled d shell can absorb light far below this gap.", "Spin–orbit coupling, which is left out, may change this gap.", "An atomic sphere holds only a third to three quarters of a 4d or 5d ion's spin.", "Coordinates of k are in the reciprocal axes of the conventional cell.", "The remaining notes are on the crystal's structure and ground state.", "The gap in r²SCAN+U may be too narrow, but a U on Mo or W can also open a gap in a crystal that is really a metal.", "The magnetic orders were compared without spin–orbit coupling, which is strong on W, and can change which is lowest.", "r²SCAN+U can choose the wrong magnetic order, or give one to a crystal that really has none.", "A U can give moments to a compound with one d electron that really has none, as it does the metal SrVO₃, and VO₂, whose ions really pair."], "caution": "The crystal's structure or ground state is in some doubt; see the notes after the results.", "values": {"band_gap_eV": 3.15, "gap_type": "direct", "valence_top_at": "zone-boundary point k = (0.5, 0.5, 0)", "conduction_bottom_at": "zone-boundary point k = (0.5, 0.5, 0)", "least_direct_gap_eV": 3.15, "band_gap_with_spin_orbit_eV": null, "sizes_of_the_largest_moments_within_atomic_spheres_μB": {"W": 0.36}}, "structure": {"cell": {"a": 6.471, "c": 9.209}, "sites": [["Cs", "4b", 0, 0.5, 0], ["W", "2a", 0, 0, 0.2387], ["O", "2a", 0, 0, 0.0508], ["F", "2a", 0, 0, 0.4577], ["F", "8c", 0.2142, 0.2142, 0.2626]], "relaxed_in": "r²SCAN+U (U = 3 eV on W)", "starting_structure": "a guess, made by putting other elements into another crystal's structure, and relaxing or resizing it with learned potentials"}, "ground_state": {"method": "r²SCAN+U", "program": "dft", "energy_above_hull_meV_per_atom": 0, "band_gap_eV": 3.08, "band_gap_with_spin_orbit_eV": 2.99, "magnetic_order": "ferromagnetic", "kind_of_order_is_decided_in_this_method": false}, "notes_on_the_results": {"notes": ["Both edges belong to the majority spin.", "The valence bands are as high at the zone-boundary point k = (0.5, 0.5, 0.5), to within 0.01 eV.", "HSE06 with spin–orbit coupling isn't set up here for magnets. The change that the coupling makes in r²SCAN+U would leave a gap of 3.05 eV, but what it does to this partly filled shell there needn't hold in HSE06.", "The remaining notes are on the crystal's structure and ground state.", "The magnetic order is undecided, since the lowest states are too close to rank with confidence.", "The gap depends on the order: in r²SCAN+U and on the same k-points, another state, with opposed spins and no net moment, has a gap that is 0.08 eV wider."]}, "run_times": {"this_property": ["HSE06 single point with band energies, 2 runs (9 atoms, 3×3×3 k-mesh, bands at 4 k-points, spin-polarised): 15 to 18 s each on 16 vCPUs (AMD EPYC).", "PBEsol+U single point, 2 runs (9 atoms, 16 k-points, spin-polarised): 7 to 8 s each on 4 vCPUs (AMD EPYC).", "PBEsol+U search for the lowest filling of the orbitals (9 atoms, 16 k-points, spin-polarised, light settings): 18 s on 4 vCPUs (AMD EPYC).", "Together these used 11 vCPU-minutes."]}}